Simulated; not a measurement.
{"formula": "Y6Ag2Ge", "space_group": "P-62m", "property": "plasma frequency and Fermi velocity", "method": {"name": "r²SCAN", "program": "The DFT code and BoltzTraP2 26.3.1", "known_error": "In our tests on 28 metals, its plasma frequencies missed the measured ones by 13% in the median and were mostly too high, most of all in the magnets Fe and FeSn, at 1.7 and 2.6 times the measured."}, "notes": ["BoltzTraP2 interpolated the bands from 90 irreducible k-points. The sums over the Fermi surface are at 300 K, without spin–orbit coupling. The plasma frequency is Drude's, unscreened. All electrons are taken to have one mean free path λ, which isn't calculated. Correlations that make electrons heavier are left out.", "These are the figures of the magnetic order that is given, and can change much with that order.", "The remaining notes are on the crystal's structure and ground state.", "r²SCAN can give a metal moments that are too large, or that the real one lacks, and can choose the wrong order."], "values": {"plasma_frequency_eV": 2.12, "rms_fermi_velocity_1e5_m_per_s": 2.73, "resistivity_times_mean_free_path_1e-16_ohm_m2": 32.4, "lowest_plasma_frequency_eV": 1.47, "highest_plasma_frequency_eV": 3.04, "resistivity_times_mean_free_path_along_best_axis_1e-16_ohm_m2": 17.4, "resistivity_times_mean_free_path_along_worst_axis_1e-16_ohm_m2": 56.8, "spin_polarisation_of_current_percent": 11}, "structure": {"cell": {"a": 8.255, "c": 4.126}, "sites": [["Y", "3f", 0.2535, 0, 0], ["Y", "3g", 0.5981, 0, 0.5], ["Ag", "2c", "1/3", "2/3", 0], ["Ge", "1b", 0, 0, 0.5]], "relaxed_in": "r²SCAN", "starting_structure": "a calculated one from the Open Quantum Materials Database"}, "ground_state": {"method": "r²SCAN", "program": "dft", "energy_above_hull_meV_per_atom": 69, "magnetic_order": "ferromagnetic"}, "notes_on_the_results": {"notes": ["The plasma frequency is 1.47 eV in the ab plane and 3.04 along c, with a root mean square of 2.12.", "The resistivity times λ is 56.8 × 10⁻¹⁶ Ω m² in the ab plane and 17.4 along c, with a harmonic mean of 32.4.", "The mean plasma frequency is 1.58 eV for the majority spin and 1.42 eV for the minority spin, which add in squares. In these sums the two spins have 0.35 and 0.27 states per eV and atom, with root-mean-square velocities of 2.71 and 2.75 × 10⁵ m/s. With one relaxation time, the current's spin polarisation is 11%, in favour of the majority spin."]}, "run_times": {"this_property": ["r²SCAN single point with band energies, 3 runs (9 atoms, 432 k-points, spin-polarised): from 20 s (bands at 42 k-points) to 58 s (bands at 320 k-points) on 16 vCPUs, summing to 1.8 min.", "BoltzTraP2, band interpolation and Boltzmann transport, 2 runs (9 atoms): 4 s (14 bands, 42 irreducible k-points) and 5 s (13 bands, 90 irreducible k-points) on 4 vCPUs (AMD EPYC).", "Together these used 29 vCPU-minutes."]}}